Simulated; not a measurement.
{"material": "ZrSeS on PtSeTe", "family": "stacked monolayers of transition-metal dichalcogenides", "design": {"first": "PtSeTe", "second": "ZrSeS"}, "what": "The band offsets of one monolayer on another. The barrier for an electron is the second sheet's conduction edge less the first's, and for a hole the first's valence edge less the second's. Where a sheet's two faces are of different elements, the one named last faces the other sheet. A polar sheet's free structure may be given either way up. No sheet's stability was tested. Structures are Cartesian, in Å.", "method": "Each free sheet is relaxed in r²SCAN+rVV10 within its structure type, after a rough relaxation in PBEsol. Its band edges against the vacuum are HSE06's, with r²SCAN's shift by spin–orbit coupling. A slightly strained common cell, relaxed in r²SCAN+rVV10, adds the dipole that joining makes. It stands for a twisted or incommensurate stack, on which the spacing and binding depend. The sheets' mixing of states and screening of each other are left out, as are excitons, and an alloy is one ordered cell. All is in VASP, without spin polarisation.", "check_against_measurements": {"summary": "Five measured barriers for electrons, all between dichalcogenides of Mo, W or Pt, were missed by 0.07 eV on average, and the difference between two that share a sheet by 0.13 eV, against 0.29 for predicting no change. Three are differences of excitons' energies that neglect their binding, so are probably too small (Baranowski 2017, Catanzaro 2023, Zhao 2024), one is converted from a valence offset (Li 2021, with Goryca 2019's gaps), and the only one from tunnelling spectra was missed by 0.26 eV (Zhang 2025). No polar sheet, no sheet of Zr, Hf or Pd, and no gap or binding energy was checked.", "properties": {"barrier for electrons": {"bar": "missed, with only five measured junctions and four independent changes, where it asks for six of each (their error in a change was 0.13 eV, against 0.29 for predicting none)", "least_change_taken_as_resolved": "0.3 eV"}}, "failed": {"barrier for holes": "an error in a change of 1.12 eV, against a bar of 0.35 and 1.07 for predicting no change, mostly through three doubtful measurements among nine"}}, "caution": "Some of these results are doubtful; see the notes after them.", "first": {"name": "PtSeTe", "formula": "PtTeSe", "structure_type": "octahedra, like CdI₂", "edges_against_the_facing_vacuum_eV": {"r2SCAN": {"valence": -4.976, "conduction": -3.849}, "HSE06": {"valence": -5.115, "conduction": -3.682}, "HSE06_with_spin_orbit_shift": {"valence": -4.844, "conduction": -3.713}}, "edges_in_this_cell's_zone": ["Γ", "0.82 Å⁻¹ from Γ"], "gap_eV": 1.131, "least_direct_gap_eV": 1.656, "vacuum_rise_from_far_to_facing_side_eV": -0.883, "before_relaxing": {"symbols": ["Se", "Pt", "Te"], "cell": [[3.6608, 0.0, 0.0], [-1.8304, 3.170346, 0.0], [0.0, 0.0, 17.188142]], "positions": [[-0.0, 2.113564, 7.0], [0.0, 0.0, 8.444454], [1.8304, 1.056782, 10.188142]]}, "relaxed": {"symbols": ["Se", "Pt", "Te"], "cell": [[3.832608, 0.0, 0.0], [-1.916304, 3.319136, 0.0], [0.0, 0.0, 16.727501]], "positions": [[-0.0, 2.212757, 7.0], [-0.0, 0.0, 8.309944], [1.916304, 1.106379, 9.727501]]}}, "second": {"name": "ZrSeS", "formula": "ZrSeS", "structure_type": "octahedra, like CdI₂", "edges_against_the_facing_vacuum_eV": {"r2SCAN": {"valence": -6.17, "conduction": -5.092}, "HSE06": {"valence": -6.421, "conduction": -4.932}, "HSE06_with_spin_orbit_shift": {"valence": -6.305, "conduction": -4.929}}, "edges_in_this_cell's_zone": ["Γ", "M"], "gap_eV": 1.376, "least_direct_gap_eV": 1.981, "vacuum_rise_from_far_to_facing_side_eV": -0.084, "before_relaxing": {"symbols": ["S", "Zr", "Se"], "cell": [[3.6751, 0.0, 0.0], [-1.83755, 3.18273, 0.0], [0.0, 0.0, 17.151943]], "positions": [[-0.0, 2.12182, 7.0], [0.0, 0.0, 8.450097], [1.83755, 1.06091, 10.151943]]}, "relaxed": {"symbols": ["S", "Zr", "Se"], "cell": [[3.73564, 0.0, 0.0], [-1.86782, 3.235159, 0.0], [0.0, 0.0, 17.006284]], "positions": [[-0.0, 2.156773, 7.0], [-0.0, 0.0, 8.38677], [1.86782, 1.078386, 10.006284]]}}, "alignment": "type II or III, which this method doesn't settle. In the free sheets the conduction edge of ZrSeS is 0.08 eV below the valence edge of PtSeTe, and with the dipole it is 0.17 eV above", "barriers_from_first_into_second_eV": {"electron": -0.965, "hole": 1.21}, "stack": {"principal_strains": [[-0.0126, -0.0126], [0.0131, 0.0131]], "spacing_A": 3.512, "rigid_binding_meV_per_A2": 14.29, "rise_of_second_sheet_by_the_dipole_eV": 0.251, "before_relaxing": {"symbols": ["Se", "Pt", "Te", "Se", "Pt", "Te", "Se", "Pt", "Te", "Se", "Pt", "Te", "Se", "Pt", "Te", "Se", "Pt", "Te", "Se", "Pt", "Te", "S", "Zr", "Se", "S", "Zr", "Se", "S", "Zr", "Se", "S", "Zr", "Se", "S", "Zr", "Se", "S", "Zr", "Se", "S", "Zr", "Se"], "cell": [[10.012673, 0.0, 0.0], [5.006336, 8.671229, 0.0], [0.0, 0.0, 23.225785]], "positions": [[10.012672, 5.78082, 7.0], [8.582291, 7.432482, 8.309944], [7.8671, 5.367903, 9.727501], [3.575954, 4.542073, 7.0], [12.158245, 6.193735, 8.309944], [11.443055, 4.129156, 9.727501], [7.151909, 3.303326, 7.0], [5.721527, 4.954988, 8.309944], [5.006336, 2.890409, 9.727501], [10.727863, 2.064579, 7.0], [9.297482, 3.716241, 8.309944], [8.582291, 1.651662, 9.727501], [4.291145, 0.825832, 7.0], [2.860764, 2.477494, 8.309944], [2.145573, 0.412915, 9.727501], [12.873436, 8.258314, 7.0], [6.436718, 1.238747, 8.309944], [10.727864, 7.845397, 9.727501], [6.436718, 7.019567, 7.0], [0.0, 0.0, 8.309944], [4.291145, 6.60665, 9.727501], [10.322672, 5.950819, 13.219501], [11.753054, 7.602482, 14.606271], [9.607482, 8.015398, 16.225785], [9.607482, 2.234578, 13.219501], [11.037864, 3.886241, 14.606271], [8.892291, 4.299157, 16.225785], [6.746718, 4.712072, 13.219501], [8.1771, 6.363735, 14.606271], [6.031527, 6.776651, 16.225785], [6.031527, 0.995831, 13.219501], [7.461909, 2.647494, 14.606271], [5.316336, 3.06041, 16.225785], [3.170763, 3.473325, 13.219501], [4.601145, 5.124988, 14.606271], [12.468246, 5.537904, 16.225785], [7.461909, 8.428313, 13.219501], [3.885955, 1.408747, 14.606271], [1.740382, 1.821663, 16.225785], [13.898627, 7.189566, 13.219501], [0.31, 0.17, 14.606271], [8.1771, 0.582916, 16.225785]]}, "relaxed": {"symbols": ["Se", "Pt", "Te", "Se", "Pt", "Te", "Se", "Pt", "Te", "Se", "Pt", "Te", "Se", "Pt", "Te", "Se", "Pt", "Te", "Se", "Pt", "Te", "S", "Zr", "Se", "S", "Zr", "Se", "S", "Zr", "Se", "S", "Zr", "Se", "S", "Zr", "Se", "S", "Zr", "Se", "S", "Zr", "Se"], "cell": [[10.012673, 0.0, 0.0], [5.006336, 8.671229, 0.0], [0.0, 0.0, 23.262423]], "positions": [[10.012154, 5.7804, 7.00271], [8.582163, 7.432468, 8.333738], [7.869847, 5.368915, 9.782514], [3.576581, 4.543574, 7.001217], [12.156395, 6.193971, 8.335087], [11.442699, 4.128455, 9.786633], [7.153107, 3.302244, 7.000097], [5.723465, 4.952989, 8.332688], [5.008865, 2.889737, 9.787775], [10.728276, 2.064649, 7.001407], [9.298709, 3.715248, 8.33528], [8.57584, 1.648674, 9.781512], [4.290087, 0.8265, 7.0], [2.862187, 2.480052, 8.333631], [2.144337, 0.418253, 9.774796], [12.872446, 8.257553, 7.00069], [6.435176, 1.238778, 8.333071], [10.727273, 7.84781, 9.786307], [6.436948, 7.01963, 7.000843], [-0.001291, -1.8e-05, 8.33214], [4.29424, 6.602072, 9.774404], [10.321218, 5.950952, 13.289938], [11.752324, 7.603211, 14.665209], [9.609805, 8.015183, 16.261245], [9.611652, 2.236245, 13.296019], [11.037498, 3.885188, 14.665716], [8.892242, 4.299363, 16.260368], [6.740389, 4.710659, 13.29321], [8.178031, 6.364454, 14.665401], [6.031191, 6.776227, 16.260765], [6.032497, 0.998473, 13.285418], [7.460141, 2.646561, 14.665451], [5.316029, 3.060091, 16.262423], [3.173793, 3.470821, 13.288862], [4.601784, 5.124162, 14.663874], [12.467057, 5.536368, 16.259883], [7.464639, 8.423883, 13.301043], [3.887479, 1.409764, 14.664714], [1.741617, 1.821677, 16.260694], [13.896021, 7.194481, 13.300737], [0.309818, 0.169202, 14.663418], [8.175448, 0.58566, 16.261204]]}}, "notes_on_the_results": {"warnings": ["Whatever its alignment is said to be, the junction has next to no gap, by HSE06's or r²SCAN's edges or at the k-points of the strained stack. Electrons can then cross between the sheets, which the stack's coarse k-mesh counts badly, so the dipole, the barriers and the type of alignment are unreliable."]}, "run_times": ["r²SCAN+rVV10 relaxation of a free sheet in VASP, on 8×8 k-points (3 atoms): 278 s on 16 vCPUs (AMD EPYC).", "r²SCAN and HSE06 bands of a free sheet in VASP, on 12×12 k-points, 2 runs (3 atoms): 87 to 125 s each on 16 vCPUs (Intel Xeon).", "r²SCAN bands of a free sheet with spin–orbit coupling in VASP, on 24×24 k-points, 2 runs (3 atoms): 272 to 518 s each on 16 vCPUs (AMD EPYC).", "r²SCAN+rVV10 relaxation of a free sheet in VASP, on 9×9 k-points (3 atoms): 398 s on 16 vCPUs (AMD EPYC).", "r²SCAN+rVV10 search for the stack's spacing in VASP, on 2×2 k-points (42 atoms): 733 s on 16 vCPUs (Intel Xeon).", "r²SCAN+rVV10 relaxation of the stack in VASP, on 2×2 k-points (42 atoms): 1,508 s on 16 vCPUs (Intel Xeon).", "r²SCAN+rVV10 energy and dipole of the stack in VASP, on 2×2 k-points (42 atoms): 499 s on 16 vCPUs (AMD EPYC).", "r²SCAN+rVV10 energy and dipole of the stack's lower sheet in VASP, on 2×2 k-points (21 atoms): 292 s on 16 vCPUs (Intel Xeon).", "r²SCAN+rVV10 energy and dipole of the stack's upper sheet in VASP, on 2×2 k-points (21 atoms): 271 s on 16 vCPUs (AMD EPYC)."]}